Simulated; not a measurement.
{"material": "amorphous Ni₇₅Cu₁₇Si₈", "nominal_atomic_percent": {"Cu": 17.0, "Ni": 75.0, "Si": 8.0}, "how_its_cells_were_made": "The learned potential PET-MAD-S 1.6 cooled 6 melts of about 99 atoms (starting temperature 1600 to 2000 K) at 18 to 170 K/ps, with its pressure corrected to DFT's, to 45% of their starting temperature, and then to 300 K in a few ps. VASP, in r²SCAN at one k-point, with collinear spin from a ferromagnetic start, then relaxed each glass's atoms and volume at 0 K. So fast a quench leaves more disorder than a real glass has, and the composition may really crystallise or unmix.", "cell": "Number 3 of 5. One cell's values scatter about the glass's.", "atoms_in_the_cell": {"Cu": 16, "Ni": 73, "Si": 8}, "structure": {"method": "A learned potential's quench, relaxed in r²SCAN by VASP.", "cubic_cell_side_angstrom": 10.206, "positions_angstrom": {"Cu": [[9.01, 5.59, 3.69], [3.33, 8.7, 1.58], [4.42, 4.59, 9.33], [1.68, 0.25, 5.07], [2.83, 9.24, 6.92], [0.23, 2.09, 5.47], [2.21, 2.82, 4.24], [3.97, 9.95, 4.47], [6.42, 5.95, 2.73], [9.07, 0.1, 5.12], [9.18, 6.7, 6.0], [2.94, 7.88, 4.89], [3.95, 6.91, 6.95], [3.03, 6.62, 2.85], [5.15, 8.04, 3.05], [4.9, 6.13, 4.7]], "Ni": [[8.17, 4.64, 7.22], [3.05, 2.63, 9.7], [3.39, 1.63, 5.96], [4.96, 0.21, 2.18], [1.43, 8.89, 3.06], [9.04, 4.19, 9.43], [6.41, 10.0, 4.16], [3.9, 4.31, 3.12], [8.28, 5.61, 1.05], [7.18, 9.5, 6.41], [3.36, 0.54, 0.43], [8.28, 1.01, 2.96], [10.12, 3.23, 3.39], [1.99, 1.89, 7.65], [7.27, 7.68, 4.47], [9.56, 9.94, 9.55], [0.59, 8.63, 5.94], [8.6, 1.84, 8.98], [4.65, 1.98, 3.94], [6.84, 7.18, 7.07], [1.66, 2.67, 1.67], [7.99, 3.71, 2.51], [0.83, 7.98, 8.36], [4.52, 6.44, 0.83], [9.45, 9.48, 1.86], [2.41, 4.16, 7.11], [4.49, 2.83, 7.7], [5.57, 4.21, 1.27], [8.65, 6.61, 8.51], [7.48, 0.62, 0.44], [3.35, 8.33, 9.3], [1.1, 0.46, 1.08], [9.41, 2.11, 1.19], [8.46, 3.53, 5.05], [10.09, 3.1, 7.51], [9.48, 8.34, 3.96], [0.32, 6.81, 2.05], [6.62, 7.4, 0.67], [5.37, 9.45, 0.02], [0.63, 1.9, 9.54], [5.37, 1.92, 10.1], [1.29, 4.07, 9.36], [1.6, 6.62, 6.58], [2.77, 4.66, 1.02], [1.05, 8.51, 0.46], [8.11, 1.68, 6.69], [2.54, 6.03, 8.72], [6.53, 0.74, 8.36], [0.91, 6.75, 4.32], [5.28, 8.37, 5.55], [7.09, 5.49, 5.34], [5.55, 0.93, 6.21], [5.56, 5.15, 7.28], [6.1, 3.91, 3.9], [9.02, 8.74, 7.44], [4.0, 0.65, 8.38], [8.94, 7.87, 0.23], [7.29, 8.75, 8.99], [6.38, 3.24, 6.2], [4.24, 3.81, 5.53], [0.3, 6.16, 9.93], [6.33, 2.05, 2.19], [6.77, 5.38, 9.44], [2.73, 0.81, 2.79], [2.66, 5.32, 4.96], [6.69, 3.21, 8.5], [7.05, 9.28, 2.06], [0.05, 0.52, 7.34], [0.41, 4.62, 5.52], [1.74, 10.12, 8.97], [0.39, 0.95, 3.22], [5.22, 8.98, 7.77], [0.08, 4.42, 1.34]], "Si": [[2.32, 6.77, 0.58], [5.32, 7.05, 8.95], [7.0, 1.89, 4.53], [8.24, 7.44, 2.36], [4.0, 2.5, 1.7], [0.24, 5.35, 7.76], [7.42, 3.1, 0.42], [1.46, 4.82, 3.07]]}}, "density": {"method": "The volume that VASP's r²SCAN gave after the learned potential's quench.", "known_error": "Against 31 measured amorphous metals it was 3% high on average, and its root-mean-square error in a change was 9%.", "g_per_cm3": 8.63}}